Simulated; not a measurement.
{"what": "Modifying a surface, as before an etch: added O, on bare Ta(110)", "coverage": "12 O atoms in the cell, which is 13.0 per nm², or 1 for each (1×1) cell of the unreconstructed face", "series": "The coverage changes, through 1, 3, 4, 6, 9, 12, 18 and 24 in the cell.", "method": "Plane-wave PAW DFT in our DFT code, with a smooth cutoff centred on 570 eV, a shifted 3×4 mesh, a dipole correction, and Gaussian smearing of 0.2 eV, extrapolated to zero. Slabs and gases were relaxed in r²SCAN+rVV10. RPBE and rev-vdW-DF2 are single points on the r²SCAN+rVV10 structures and lattice, and of those only rev-vdW-DF2 has dispersion. The cell keeps the untreated lattice, so a modified layer can be strained. Energies have no zero-point, thermal or spin–orbit terms, and none is a barrier. Each slab's energy had a search for lower electronic states, spin-polarised ones included. Each gas is the lowest of a few shapes, in each functional's own lowest spin, which needn't be the measured ground state.", "starting_surface": "Ta₆₀, over 92.0 Å². The slab was cut from the bulk crystal, with 5 atomic layers. The lowest 2 are held at the bulk's places.", "search": "Basin hopping with short anneals, on the learned potentials PET-MAD-XS and PET-MAD-S (1.6), which have no spin, tried 24,449 structures, with the added atoms on the surface, in its bonds and beneath it. The lowest structures on like materials and at a lower coverage (repeated at other sites) were also tried here, first on a learned potential. The surface's own atoms could move, but none was added or lost. A structure didn't count if a molecule had come off, if two like added atoms had bonded, if one lay among the held atoms, or if it stood over 6 Å above the starting top. DFT calculated 17 of them and relaxed 6, with PET-MAD-S choosing the optimiser's steps. DFT ranked them without spin, apart from the few that had a search for lower states, and then tried 6 of the others again with spin. The lowest in this cell needn't be the real surface's form, nor one that it can reach.", "known_errors": "This kind's check against measurements passed for structures, and missed for energies and levels. In r²SCAN+rVV10, 25 bond lengths of adatoms on metals, Si and Ge were off by a mean 1.3% (0.03 Å), and the commonest site was right in all 30 layers, though for I on Ni(100) the lowest structure was a rebuilt one, and not the measured overlayer. It overbound H, O, Cl and I on metals by a mean 12% of the bond to the free atom (0.41 eV in 14 cases, against a mark of 8%), and by 28% in the four with a halogen. On those 14, rev-vdW-DF2 erred by 12% and RPBE by 5%. They take the lowest calculated coverage, which can be below the measured one. In r²SCAN+rVV10, eight changes of a work function, ionisation energy or electron affinity were off by a mean 38% (0.51 eV, against a mark of 25%), and 11 of 12 measured signs were right. The largest error was 87% (2.6 eV), for O on diamond, where the search found a rebuilt layer that the real surface needn't have. Against nine measured enthalpies of reactions among main-group gases, the bare electronic energies were off by a mean 2% (0.16 eV) in r²SCAN+rVV10, 8% in RPBE, 5% in rev-vdW-DF2 and 2% in HSE06. Against four of tungsten's fluorides, which also lack spin–orbit coupling, r²SCAN+rVV10 overbound by a mean 7% (0.9 eV). Removal energies haven't been checked against measurements, and aren't etch rates. They can jump by several eV between coverages, with how well the hole heals. Of about 1,600 whose remaining atoms another calculation also reached, a fifth were over 10% lower with the rest in its lowest known form. RPBE's removal energies can be far below the others'. In one test each on Si, TiN and HfO₂, relaxing the slabs in RPBE at its own volume raised them by 1, 5 and 19% (up to 0.65 eV), which closed under a fifth of that difference. A second search, twice as hard and from another seed, ended over 0.05 eV a cell above or below the first in 3 of 78 plain overlayers, and in 33 of 76 rebuilt layers. Those 33 differed by a median 3% of the mean reaction energy (0.04 eV), and four by over 10%. On the same structures and one k-point, VASP differed from our DFT code by a mean 0.7% in both 173 reaction energies (0.01 eV) and 100 removal energies (0.03 eV).", "lowest_structure_in_r²SCAN+rVV10": "The added atoms lie on the surface, and break none of its back bonds.", "reaction_energies_eV (negative is downhill)": [{"reaction": "1/2 O₂(g) → O(surface)", "mean_from_the_starting_surface": {"r²SCAN+rVV10": -4.98, "RPBE": -4.17, "rev-vdW-DF2": -4.69}, "methods_on_its_sign": "they agree", "mean_from_9_to_12_in_the_cell": {"r²SCAN+rVV10": -4.4, "RPBE": -3.53, "rev-vdW-DF2": -4.13}}, {"reaction": "O(g) → O(surface)", "mean_from_the_starting_surface": {"r²SCAN+rVV10": -7.81, "RPBE": -7.07, "rev-vdW-DF2": -7.77}, "methods_on_its_sign": "they agree"}, {"reaction": "H₂O(g) → O(surface) + H₂(g)", "mean_from_the_starting_surface": {"r²SCAN+rVV10": -2.49, "RPBE": -1.81, "rev-vdW-DF2": -2.27}, "methods_on_its_sign": "they agree"}], "taking_off_an_atom": {"about": "The energy to take one atom of the surface into the gas, alone or with ligands from within 5 Å. PET-MAD-S ranked up to 12 unlike atoms that have enough within that reach, mostly with only their own and the nearest others, and DFT relaxed what the easiest of those left behind. That had no further search, so each value is an upper bound on its reaction's energy in this cell. A lone atom was taken from a modified site. Bonds and moves are net changes, since a like atom can drop into the hole. Only these products were tried.", "from_this_surface": [{"leaves_as": "Ta(g)", "its_unpaired_electrons_in_r²SCAN+rVV10": 3, "energy_eV": {"r²SCAN+rVV10": 8.43, "RPBE": 7.43, "rev-vdW-DF2": 8.28}, "methods_on_the_sign": "they agree", "bonds_cut": {"Ta–Ta": 6, "Ta–O": 2}, "net_bonds_gained_by_the_rest": {"Ta–O": 4}, "atoms_tried": 2, "largest_move_of_the_rest_Å": 1.13}, {"leaves_as": "TaO₂(g)", "its_unpaired_electrons_in_r²SCAN+rVV10": 1, "energy_eV": {"r²SCAN+rVV10": 8.36, "RPBE": 5.79, "rev-vdW-DF2": 7.51}, "methods_on_the_sign": "they agree", "bonds_cut": {"Ta–Ta": 6, "Ta–O": 4}, "its_ligands": "It had 2 of its 2 ligands already.", "atoms_tried": 2, "largest_move_of_the_rest_Å": 0.29}], "from_the_starting_surface": [{"leaves_as": "Ta(g)", "its_unpaired_electrons_in_r²SCAN+rVV10": 3, "energy_eV": {"r²SCAN+rVV10": 9.87, "RPBE": 8.85, "rev-vdW-DF2": 9.7}, "methods_on_the_sign": "they agree", "bonds_cut": {"Ta–Ta": 6}, "atoms_tried": 2, "largest_move_of_the_rest_Å": 0.15}]}, "the_modified_layer": {"about": "All in r²SCAN+rVV10, as means over each group. For the surface's own atoms, two numbers are the values before and after the modification. Bonds are judged by distance. A back bond joins two of the starting surface's atoms, other than H and terminal groups, and counts as broken once it's 25% longer or another atom has gone into it. ICOHP (more negative for a stronger covalent bond, and not a bond energy) and the bond order ICOBI come from our DFT code's own, still provisional projection, and compare only between bonds of the same elements. Bader's charges are left out where their basins are in doubt. Löwdin's depend on the projection, and show only trends.", "added_atoms": [{"atoms": "12 O, bonded to 3 Ta", "height_over_those_Å": 0.99, "Bader_charge_e": -1.22, "Löwdin_charge_e": -0.6, "O–Ta": {"length_Å": 2.03, "range_Å": [1.96, 2.09], "ICOHP_eV": -4.83, "ICOBI": 0.58}}], "lowest_and_highest_added_atom_over_the_starting_top_Å": [1.24, 1.24], "mean_distance_to_the_nearest_like_added_atom_Å": {"O": 2.42}, "the_surface's_atoms": [{"atoms": "6 Ta, bonded to 2 O of the added atoms", "rise_Å": 0.02, "Bader_charge_e": [-0.12, 0.86], "change_of_Löwdin_charge_e": 0.57, "back_bonds_an_atom": {"before": 6.0, "kept": 6.0}, "kept_back_bonds": {"to": "Ta", "length_Å": [2.825, 2.849], "ICOHP_eV": [-2.38, -1.9], "ICOBI": [0.576, 0.411]}}, {"atoms": "6 Ta, bonded to 4 O of the added atoms", "rise_Å": 0.37, "Bader_charge_e": [-0.12, 1.37], "change_of_Löwdin_charge_e": 0.84, "back_bonds_an_atom": {"before": 6.0, "kept": 6.0}, "kept_back_bonds": {"to": "Ta", "length_Å": [2.825, 2.934], "ICOHP_eV": [-2.38, -1.45], "ICOBI": [0.576, 0.312]}}], "broken_back_bonds_in_the_cell": 0}, "levels_eV": {"work_function_before_and_after": {"r²SCAN+rVV10": [4.94, 4.96], "RPBE": [4.63, 4.63], "rev-vdW-DF2": [4.93, 5.09]}, "its_change": {"r²SCAN+rVV10": 0.01, "RPBE": 0.0, "rev-vdW-DF2": 0.16}}, "other_structures": {"others_that_r²SCAN+rVV10_relaxed_to_within_0.01_to_0.2_eV_a_cell": 1, "some_with_other_sites_or_bonds (which needn't be the next lowest)": [{"r²SCAN+rVV10_energy_above_this_one_eV_a_cell": 0.51, "added_atoms": "7 O bonded to 3 Ta; 3 O bonded to 3 Ta, with at least one of those over 0.6 Å above it; 1 O bonded to 1 Ta; 1 O bonded to 5 Ta, with at least one of those over 0.6 Å above it. Broken bonds of the surface's own: 4."}]}, "structure": {"about": "Relaxed in r²SCAN+rVV10, in Cartesian Å, and without its 36 deepest atoms.", "cell": [[10.924, 0.0, 0.0], [-3.972, 8.427, 0.0], [0.0, 0.0, 29.0]], "added": ["O 3.36 1.03 12.44", "O 4.36 6.65 12.44", "O -1.60 3.84 12.44", "O 6.84 5.25 12.44", "O 1.87 8.06 12.44", "O 0.88 2.44 12.44", "O 10.54 0.37 12.44", "O 5.57 3.18 12.44", "O 0.61 5.99 12.44", "O -1.88 7.39 12.44", "O 3.09 4.59 12.44", "O 8.06 1.78 12.44"], "others": ["Ta 1.49 0.70 11.57", "Ta 2.48 6.32 11.57", "Ta 7.45 3.51 11.57", "Ta 0.00 7.73 11.57", "Ta 4.97 4.92 11.57", "Ta -0.99 2.11 11.57", "Ta 5.46 7.73 11.22", "Ta 4.47 2.11 11.22", "Ta -0.50 4.92 11.22", "Ta 7.94 6.32 11.22", "Ta 6.95 0.70 11.22", "Ta 1.98 3.51 11.22", "Ta -3.93 8.41 8.95", "Ta 6.00 2.80 8.95", "Ta 1.03 5.60 8.95", "Ta -1.45 7.01 8.95", "Ta 3.52 4.20 8.95", "Ta 3.93 7.04 8.95", "Ta 8.48 1.39 8.95", "Ta 2.94 1.42 8.95", "Ta 6.41 5.63 8.95", "Ta 8.90 4.23 8.95", "Ta 5.42 0.02 8.95", "Ta 0.46 2.82 8.95"]}, "run_times": ["r²SCAN+rVV10 relaxation of the starting surface in our DFT code, with other functionals' single points (60 atoms): 2,063 s on 32 vCPUs (Intel Xeon).", "r²SCAN+rVV10 relaxations of a gas in our DFT code, with other functionals' single points, 6 runs (1 to 3 atoms): 29 to 800 s each on 8 vCPUs (AMD EPYC).", "relaxations with the treatment undone, on the learned potential PET-MAD-S (1.6): 15 s on 32 vCPUs (AMD EPYC 9755).", "r²SCAN+rVV10 relaxations of the surfaces that products leave behind, in our DFT code, with other functionals' single points, 2 runs (59 to 71 atoms): 3,716 to 4,399 s each on 32 vCPUs (AMD EPYC, Intel Xeon).", "basin hopping on the learned potentials PET-MAD-XS and PET-MAD-S (1.6), 2 runs (72 atoms): 1,162 to 1,618 s each on 16 vCPUs (AMD EPYC, Intel Xeon).", "r²SCAN+rVV10 relaxations of a coverage's candidates in our DFT code, with other functionals' single points, 3 runs (72 atoms): 3,313 to 8,437 s each on 32 vCPUs (Intel Xeon, Intel Xeon 6975P-C).", "relaxations with a learned potential, and not DFT, 2 runs (72 atoms): 1 s each on one shared H100."]}